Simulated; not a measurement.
{"series": "the step the O vacancy + H₂ → 2 H on its cations, at the O vacancy of amorphous Al₂O₃ in a stack of amorphous Al₂O₃ on amorphous InGa₃Zn₂O₈, by its depth at interface 1, amorphous InGa₃Zn₂O₈ under amorphous Al₂O₃", "what_changes": "its depth, and with it the local bonds and strain, which differ from site to site", "about": "These values are gathered from the members' own records, and the series may have further members that aren't given here. A pair of members is compared in the methods that have both. The methods disagree on it if two put it in opposite orders, each by more than any stated margin, and it's otherwise too close to tell if one is within that margin. Signs are counted likewise. A percentage is null where the mean size is within the margin. Agreement between methods doesn't show that they're right.", "quantities": [{"quantity": "the barrier from the start, in eV", "methods_and_checks": ["Plane-wave PAW DFT, with waves that fade out about a cutoff of 510 eV and end at 561, the one k-point (¼, ¼, ¼) and 0.01 eV of Gaussian smearing. A learned potential proposed each route, and r²SCAN and HSE06 each relaxed its ends and its elastic band, unless a member's note says otherwise. The other hybrids are single points on HSE06's path, and the other functionals on r²SCAN's. Each member has its own lowest route, so the partner atoms can differ, as well as what the series changes. A route has a start and an end. Each is this route's own local minimum, with the reactants or the products side by side, and their lowest form can lie well under it. A site alone was relaxed once from the clean stack's structure, with no search for lower forms. Against 10 measured activation energies of H₂'s reaction with dangling bonds and of the H's loss, with zero-point terms, HSE06 was 0.35 eV off on average (16% of their size). That missed our marks, but beat predicting no change between like cases. The others' mean misses were: HISS 0.36 eV (17%), r²SCAN 0.39 eV (18%). At the Si and Ge of a channel, its barriers counted from H₂ in the gas were on average 0.33 eV too low (21%), and its energies to free an H atom 0.48 eV too high (18%). Some of the measured barriers count from H₂ dissolved in the oxide, which could move that first error by 0.1 eV (6%) either way. Those are all in Si, SiGe, SiC or SiO₂, and no other material's, passivant's or step's energy was checked."], "members": [{"member": "at a depth of 0.7 Å (O134, which was bonded to three Al)", "note": "In r²SCAN another route's start, with the reactants placed otherwise, lies 0.74 eV under this one's, so the barrier from there is that much higher.", "HSE06": 0.37, "HISS": 0.37, "r²SCAN": 0.28, "r²SCAN+rVV10": 0.29, "RPBE": 0.34}, {"member": "at a depth of 1.2 Å (O101, which was bonded to two Al and one Ga)", "note": "In r²SCAN another route's end, with the products placed otherwise, lies 0.08 eV under this one's, so the barrier from there is that much higher. The two paths differ in whether O82–Al149 changes, so some of the functionals' spread may come from that.", "HSE06": 0.52, "HISS": 0.53, "r²SCAN": 0.54, "r²SCAN+rVV10": 0.55, "RPBE": 0.59}, {"member": "at a depth of 2.0 Å (O122, which was bonded to two Al and one Ga)", "note": "The two paths differ in whether O82–Al176 and O82–Al149 change, so some of the functionals' spread may come from that.", "HSE06": 0.15, "HISS": 0.16, "r²SCAN": 0.12, "r²SCAN+rVV10": 0.12, "RPBE": 0.17}], "agreement": {"margin": 0.05, "all methods": {"on_each_member's_sign": {"agree": 3, "disagree": 0}, "on_each_pair's_order": {"agree": 3, "disagree": 0}}, "HISS against HSE06": {"on_each_member's_sign": {"agree": 3, "disagree": 0}, "on_each_pair's_order": {"agree": 3, "disagree": 0}, "mean_difference": 0.00667, "mean_absolute_difference_as_percent_of_the_mean_size": 1.9, "mean_absolute_difference_in_changes_between_members_as_percent_of_their_mean_size": 2.7}, "r²SCAN against HSE06": {"on_each_member's_sign": {"agree": 3, "disagree": 0}, "on_each_pair's_order": {"agree": 3, "disagree": 0}, "mean_difference": -0.0333, "mean_absolute_difference_as_percent_of_the_mean_size": 13.5, "mean_absolute_difference_in_changes_between_members_as_percent_of_their_mean_size": 29.7}, "r²SCAN+rVV10 against HSE06": {"on_each_member's_sign": {"agree": 3, "disagree": 0}, "on_each_pair's_order": {"agree": 3, "disagree": 0}, "mean_difference": -0.0267, "mean_absolute_difference_as_percent_of_the_mean_size": 13.5, "mean_absolute_difference_in_changes_between_members_as_percent_of_their_mean_size": 29.7}, "RPBE against HSE06": {"on_each_member's_sign": {"agree": 3, "disagree": 0}, "on_each_pair's_order": {"agree": 3, "disagree": 0}, "mean_difference": 0.02, "mean_absolute_difference_as_percent_of_the_mean_size": 11.5, "mean_absolute_difference_in_changes_between_members_as_percent_of_their_mean_size": 27.0}}}, {"quantity": "the reverse barrier, in eV", "methods_and_checks": ["Plane-wave PAW DFT, with waves that fade out about a cutoff of 510 eV and end at 561, the one k-point (¼, ¼, ¼) and 0.01 eV of Gaussian smearing. A learned potential proposed each route, and r²SCAN and HSE06 each relaxed its ends and its elastic band, unless a member's note says otherwise. The other hybrids are single points on HSE06's path, and the other functionals on r²SCAN's. Each member has its own lowest route, so the partner atoms can differ, as well as what the series changes. A route has a start and an end. Each is this route's own local minimum, with the reactants or the products side by side, and their lowest form can lie well under it. A site alone was relaxed once from the clean stack's structure, with no search for lower forms. Against 10 measured activation energies of H₂'s reaction with dangling bonds and of the H's loss, with zero-point terms, HSE06 was 0.35 eV off on average (16% of their size). That missed our marks, but beat predicting no change between like cases. The others' mean misses were: HISS 0.36 eV (17%), r²SCAN 0.39 eV (18%). At the Si and Ge of a channel, its barriers counted from H₂ in the gas were on average 0.33 eV too low (21%), and its energies to free an H atom 0.48 eV too high (18%). Some of the measured barriers count from H₂ dissolved in the oxide, which could move that first error by 0.1 eV (6%) either way. Those are all in Si, SiGe, SiC or SiO₂, and no other material's, passivant's or step's energy was checked."], "members": [{"member": "at a depth of 0.7 Å (O134, which was bonded to three Al)", "note": "In r²SCAN another route's start, with the reactants placed otherwise, lies 0.74 eV under this one's, so the barrier from there is that much higher.", "HSE06": 2.13, "HISS": 2.37, "r²SCAN": 2.12, "r²SCAN+rVV10": 2.1, "RPBE": 1.93}, {"member": "at a depth of 1.2 Å (O101, which was bonded to two Al and one Ga)", "note": "In r²SCAN another route's end, with the products placed otherwise, lies 0.08 eV under this one's, so the barrier from there is that much higher. The two paths differ in whether O82–Al149 changes, so some of the functionals' spread may come from that.", "HSE06": 0.87, "HISS": 1.04, "r²SCAN": 0.83, "r²SCAN+rVV10": 0.82, "RPBE": 0.67}, {"member": "at a depth of 2.0 Å (O122, which was bonded to two Al and one Ga)", "note": "The two paths differ in whether O82–Al176 and O82–Al149 change, so some of the functionals' spread may come from that.", "HSE06": 1.65, "HISS": 1.82, "r²SCAN": 1.67, "r²SCAN+rVV10": 1.66, "RPBE": 1.52}], "agreement": {"margin": 0.05, "all methods": {"on_each_member's_sign": {"agree": 3, "disagree": 0}, "on_each_pair's_order": {"agree": 3, "disagree": 0}}, "HISS against HSE06": {"on_each_member's_sign": {"agree": 3, "disagree": 0}, "on_each_pair's_order": {"agree": 3, "disagree": 0}, "mean_difference": 0.193, "mean_absolute_difference_as_percent_of_the_mean_size": 12.5, "mean_absolute_difference_in_changes_between_members_as_percent_of_their_mean_size": 5.6}, "r²SCAN against HSE06": {"on_each_member's_sign": {"agree": 3, "disagree": 0}, "on_each_pair's_order": {"agree": 3, "disagree": 0}, "mean_difference": -0.01, "mean_absolute_difference_as_percent_of_the_mean_size": 1.5, "mean_absolute_difference_in_changes_between_members_as_percent_of_their_mean_size": 4.8}, "r²SCAN+rVV10 against HSE06": {"on_each_member's_sign": {"agree": 3, "disagree": 0}, "on_each_pair's_order": {"agree": 3, "disagree": 0}, "mean_difference": -0.0233, "mean_absolute_difference_as_percent_of_the_mean_size": 1.9, "mean_absolute_difference_in_changes_between_members_as_percent_of_their_mean_size": 4.8}, "RPBE against HSE06": {"on_each_member's_sign": {"agree": 3, "disagree": 0}, "on_each_pair's_order": {"agree": 3, "disagree": 0}, "mean_difference": -0.177, "mean_absolute_difference_as_percent_of_the_mean_size": 11.4, "mean_absolute_difference_in_changes_between_members_as_percent_of_their_mean_size": 5.6}}}, {"quantity": "the reaction energy, in eV", "methods_and_checks": ["Plane-wave PAW DFT, with waves that fade out about a cutoff of 510 eV and end at 561, the one k-point (¼, ¼, ¼) and 0.01 eV of Gaussian smearing. A learned potential proposed each route, and r²SCAN and HSE06 each relaxed its ends and its elastic band, unless a member's note says otherwise. The other hybrids are single points on HSE06's path, and the other functionals on r²SCAN's. Each member has its own lowest route, so the partner atoms can differ, as well as what the series changes. A route has a start and an end. Each is this route's own local minimum, with the reactants or the products side by side, and their lowest form can lie well under it. A site alone was relaxed once from the clean stack's structure, with no search for lower forms. Against 10 measured activation energies of H₂'s reaction with dangling bonds and of the H's loss, with zero-point terms, HSE06 was 0.35 eV off on average (16% of their size). That missed our marks, but beat predicting no change between like cases. The others' mean misses were: HISS 0.36 eV (17%), r²SCAN 0.39 eV (18%). At the Si and Ge of a channel, its barriers counted from H₂ in the gas were on average 0.33 eV too low (21%), and its energies to free an H atom 0.48 eV too high (18%). Some of the measured barriers count from H₂ dissolved in the oxide, which could move that first error by 0.1 eV (6%) either way. Those are all in Si, SiGe, SiC or SiO₂, and no other material's, passivant's or step's energy was checked."], "members": [{"member": "at a depth of 0.7 Å (O134, which was bonded to three Al)", "note": "In r²SCAN another route's start, with the reactants placed otherwise, lies 0.74 eV under this one's, so the barrier from there is that much higher.", "HSE06": -1.76, "HISS": -2.0, "r²SCAN": -1.85, "r²SCAN+rVV10": -1.81, "RPBE": -1.59}, {"member": "at a depth of 1.2 Å (O101, which was bonded to two Al and one Ga)", "note": "In r²SCAN another route's end, with the products placed otherwise, lies 0.08 eV under this one's, so the barrier from there is that much higher. The two paths differ in whether O82–Al149 changes, so some of the functionals' spread may come from that.", "HSE06": -0.36, "HISS": -0.5, "r²SCAN": -0.29, "r²SCAN+rVV10": -0.27, "RPBE": -0.08}, {"member": "at a depth of 2.0 Å (O122, which was bonded to two Al and one Ga)", "note": "The two paths differ in whether O82–Al176 and O82–Al149 change, so some of the functionals' spread may come from that.", "HSE06": -1.5, "HISS": -1.67, "r²SCAN": -1.55, "r²SCAN+rVV10": -1.53, "RPBE": -1.34}], "agreement": {"margin": 0.05, "all methods": {"on_each_member's_sign": {"agree": 3, "disagree": 0}, "on_each_pair's_order": {"agree": 3, "disagree": 0}}, "HISS against HSE06": {"on_each_member's_sign": {"agree": 3, "disagree": 0}, "on_each_pair's_order": {"agree": 3, "disagree": 0}, "mean_difference": -0.183, "mean_absolute_difference_as_percent_of_the_mean_size": 15.2, "mean_absolute_difference_in_changes_between_members_as_percent_of_their_mean_size": 7.1}, "r²SCAN against HSE06": {"on_each_member's_sign": {"agree": 3, "disagree": 0}, "on_each_pair's_order": {"agree": 3, "disagree": 0}, "mean_difference": -0.0233, "mean_absolute_difference_as_percent_of_the_mean_size": 5.8, "mean_absolute_difference_in_changes_between_members_as_percent_of_their_mean_size": 11.4}, "r²SCAN+rVV10 against HSE06": {"on_each_member's_sign": {"agree": 3, "disagree": 0}, "on_each_pair's_order": {"agree": 3, "disagree": 0}, "mean_difference": 0.00333, "mean_absolute_difference_as_percent_of_the_mean_size": 4.7, "mean_absolute_difference_in_changes_between_members_as_percent_of_their_mean_size": 10.0}, "RPBE against HSE06": {"on_each_member's_sign": {"agree": 3, "disagree": 0}, "on_each_pair's_order": {"agree": 3, "disagree": 0}, "mean_difference": 0.203, "mean_absolute_difference_as_percent_of_the_mean_size": 16.9, "mean_absolute_difference_in_changes_between_members_as_percent_of_their_mean_size": 8.6}}}]}